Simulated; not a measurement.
{"formula": "SnCO3", "space_group": "Pnma", "property": "electronic permittivity and Born charges", "method": {"name": "HSE06 perturbation theory, with the ions held, on the structure from r²SCAN+rVV10", "program": "dft", "known_error": "In our tests of HSE06 on 19 crystals without moments, the electronic permittivity was typically 2% from the measured one, and at worst 35% too low."}, "notes": ["The indices and the reflectance, at normal incidence, hold well below the gap and above the vibrations, and the polarisability is by Clausius and Mossotti's relation. A single permittivity is a mean over directions, and the single index and the reflectance follow from the mean electronic permittivity. The principal indices are listed lowest first, and the birefringence is their spread.", "Tensors have x along a and y in the plane of a and b, and a Born tensor is that of the atom at its site's listed position, with a row for each direction of the field. An element's sites are numbered in the structure's order.", "The structure's stability wasn't tested in HSE06.", "The values leave out spin–orbit coupling.", "The remaining notes are on the crystal's structure and ground state.", "The gap in r²SCAN+rVV10 is typically 20 to 30% too narrow, by our tests."], "caution": "Some of these results are doubtful; see the notes after them.", "structure": {"cell": {"a": 5.903, "b": 5.136, "c": 9.011}, "sites": [["Sn", "4c", 0.2492, 0.25, 0.0744], ["C", "4c", 0.3915, 0.25, 0.6705], ["O", "4c", 0.3975, 0.25, 0.5255], ["O", "8d", 0.116, 0.5322, 0.2392]], "relaxed_in": "r²SCAN+rVV10", "starting_structure": "a guess, made by putting other elements into another crystal's structure, and relaxing or resizing it with learned potentials"}, "values": {"electronic_permittivity": 3.62, "refractive_index": 1.9, "principal_refractive_indices": [1.758, 1.871, 2.064], "birefringence": 0.306, "reflectance_below_the_gap": 0.097, "electronic_polarisability_Å3_per_formula_unit": 7.6, "electronic_permittivity_tensor": [[3.09, 0, 0], [0, 4.26, 0], [0, 0, 3.5]], "born_charges_e": [{"site": "Sn", "mean": 3.11, "tensor": [[2.89, 0, -0.08], [0, 3.67, 0], [0.29, 0, 2.78]]}, {"site": "C", "mean": 2.21, "tensor": [[0.15, 0, -0.85], [0, 3.9, 0], [-0.24, 0, 2.59]]}, {"site": "O1", "mean": -1.83, "tensor": [[-1.54, 0, 0.75], [0, -1.77, 0], [0.81, 0, -2.18]]}, {"site": "O2", "mean": -1.75, "tensor": [[-0.75, 0.28, 0.11], [0.43, -2.9, 0.13], [0.32, 0.1, -1.59]]}]}, "ground_state": {"method": "r²SCAN+rVV10", "program": "dft", "energy_above_hull_meV_per_atom": 174, "magnetic_order": "none"}, "notes_on_the_results": {"notes": ["Those differ slightly, which adds to the error of any difference between the runs, and can by itself fail a check.", "The field's k-mesh was a little too coarse. So HSE06's response is corrected by two thirds of the change that r²SCAN shows from that mesh to a converged one, since HSE06's electronic permittivity changed by about that share in our tests. Uncorrected, the mean electronic permittivity is 3.60.", "The remaining notes are on the crystal's structure and ground state.", "Learned potentials relaxed some other structures of this formula and put them higher, and DFT didn't calculate them, so one may still be lower."]}, "run_times": {"this_property": ["HSE06 single point (20 atoms, 12 k-points): 6 s on 16 vCPUs (AMD EPYC).", "HSE06 DFPT permittivity and Born charges with their ground state (20 atoms, 12 k-points): 4.0 min on 16 vCPUs (AMD EPYC).", "r²SCAN DFPT permittivity and Born charges with their ground state (20 atoms, 12 k-points): 2.4 min on 4 vCPUs (Intel Xeon).", "r²SCAN DFPT permittivity and Born charges with their ground state (20 atoms, 36 k-points, further k-points of its own for the field's response): 17 s on 16 vCPUs (Intel Xeon).", "Together these used 79 vCPU-minutes."]}}